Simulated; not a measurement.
{"formula": "K2TlPaSe4", "space_group": "P2/m", "property": "refractive index and optical absorption", "method": {"name": "r²SCAN+rVV10 by independent particles, moved to HSE06's gap, without excitons, local fields, phonons or spin–orbit coupling", "program": "dft", "known_error": "In our tests on 54 crystals with direct gaps over 1.2 eV, it missed the refractive index measured below the gap by 3% on average, while Abbe numbers were about a quarter too high, and absorption near the edge was often only half the measured."}, "notes": ["If p, d or f levels of Tl and Pa form a band edge, spin–orbit coupling mixes them, which can brighten a weak or forbidden transition, though not one that parity forbids, and can shrink the spread between polarisations. r²SCAN+rVV10 misplaces the f levels of Pa, so the transitions from or to them are unreliable.", "The onsets share the error of HSE06's gap. In our three tests on gaps that end in an empty f level, HSE06 without spin–orbit coupling lay 0 to 1.1 eV above the measured optical gap.", "Coordinates of k are in the reciprocal axes of the conventional cell.", "The remaining notes are on the crystal's structure and ground state.", "Few compounds of Pa have been made, so a missing competing phase is likelier than usual.", "Without spin–orbit coupling, a narrow gap in r²SCAN+rVV10 of a compound of Sb, Te, Hg or Tl can be too wide as well as too narrow.", "With spin–orbit coupling a gap in r²SCAN+rVV10 is usually too narrow, so it needn't be nearer the real one than the gap without."], "caution": "Some of these results are doubtful; see the notes after them.", "structure": {"cell": {"a": 7.72, "b": 4.312, "c": 7.912, "beta": 108.02}, "sites": [["K", "1a", 0, 0, 0], ["K", "1f", 0, 0.5, 0.5], ["Tl", "1e", 0.5, 0.5, 0], ["Pa", "1g", 0.5, 0, 0.5], ["Se", "2m", 0.2891, 0, 0.7139], ["Se", "2n", 0.2942, 0.5, 0.2931]], "relaxed_in": "r²SCAN+rVV10", "starting_structure": "a calculated one from the Alexandria database"}, "values": {"refractive_index_at_long_wavelengths": 2.42, "electronic_permittivity": 5.83, "refractive_index_at_589_nm": 2.69, "refractive_index_at_589_nm_by_polarisation": {"nearly perpendicular to the bc plane": 2.37, "along b": 2.72, "at 9° from c": 2.94}, "birefringence_at_long_wavelengths": 0.357, "birefringence_at_589_nm": 0.57, "abbe_number": null, "onset_of_direct_absorption_at_1_per_μm_eV": 2.3, "onset_above_band_gap_eV": 0.72, "onset_of_direct_absorption_at_10_per_μm_eV": 2.89, "direct_absorption_at_589_nm_per_μm": 0.17, "efficiency_of_an_ideal_solar_cell_0.5_μm_thick_by_direct_absorption_percent": 11.7}, "ground_state": {"method": "r²SCAN+rVV10", "program": "dft", "energy_above_hull_meV_per_atom": 15, "magnetic_order": "none"}, "notes_on_the_results": {"notes": ["Every transition is moved up by 0.88 eV, which makes the least direct gap 1.91 eV, as in HSE06. The band gap in HSE06 is 1.58 eV, and without phonons nothing is absorbed between the two.", "The transition across r²SCAN+rVV10's least direct gap, at the zone-boundary point k = (0, 0, 0.5), is forbidden or nearly so: its Kane energy 2|p|²/m is under 0.01 eV. The first transition at that point whose mean Kane energy is 1 eV or more lies 2.68 eV higher.", "Direct absorption that is under 1 per μm, but can still matter in a thick piece, begins at the least direct gap of 1.91 eV.", "Some polarisation reaches 1 per μm at 2.27 eV, and at 2.80 eV all of them do, a spread of 0.52 eV. The first polarisation lies along b and the last perpendicular to the bc plane, 90° apart.", "Up to 9 eV, the mean ε₂, smoothed by 0.1 eV, has peaks of 4.1 at 3.1 eV, 6.3 at 4.7 eV and 9.1 at 5.5 eV.", "Light of 589 nm lies above the direct gap, so the index there is the real part of a complex one, which we haven't tested and which can change fast with the wavelength. The mean index rises by 0.1722 from 656 to 486 nm, for an Abbe number of 9.8, which doesn't count, since the crystal absorbs at or near those wavelengths.", "Sunlight (AM1.5G) offers 26.0 mA/cm² above the band gap of 1.58 eV, of which a film 500 nm thick on a mirror, with no reflection at its front, absorbs 10.1 by direct transitions. With only the radiative loss of a perfect absorber with that gap, a film's efficiency would be 11.7%. With so indirect a gap a real film also absorbs with a phonon's help, as silicon does, and could be far more efficient.", "Spin–orbit coupling, which is left out, narrows the least direct gap by 0.25 eV, and may move the onsets by as much. The absorption at 589 nm could then be much stronger."]}, "run_times": {"this_property": ["HSE06 single point with band energies (8 atoms, 72 k-points, bands at 5 k-points): 2.7 min on 16 vCPUs (Intel Xeon).", "r²SCAN+rVV10 single point with independent-particle optics (8 atoms, 120 k-points, 60-point k-mesh for the optics, 110 bands, k·p interpolation between the k-points): 1.8 min on 4 vCPUs (Intel Xeon).", "r²SCAN+rVV10 single point with independent-particle optics (8 atoms, 120 k-points, 1 k-point for the optics, 26 empty bands): 56 s on 4 vCPUs (Intel Xeon).", "Together these used 54 vCPU-minutes."]}}